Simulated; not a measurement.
{"formula": "NiIr3Sb12", "space_group": "R-3", "property": "electric field gradients and quadrupole couplings", "method": {"name": "r²SCAN+rVV10", "program": "our DFT code", "known_error": "These runs use's own PAW data, which differ from the ground state's."}, "notes": ["The gradients are for atoms at rest. Vzz is the tensor's principal value of largest size. A coupling is the size of eQVzz/h, for the isotope's tabulated quadrupole moment Q (Stone, IAEA, INDC(NDS)-0833, 2021). A site's number counts its element's sites in the structure's order.", "Spin–orbit coupling is left out, which can move the gradients at and beside Ir and Sb. In our tests it moved some heavy elements' by next to nothing, and Bi's in Bi₂Se₃ by over half."], "caution": "Some of these results are doubtful; see the notes after them.", "values": {"sites": {"Ni": {"Vzz_1e21_V_per_m2": -1.34, "asymmetry": 0.0, "isotope": "61Ni", "quadrupole_coupling_size_MHz": 5.25, "highest_NQR_line_MHz": 2.62}, "Ir": {"Vzz_1e21_V_per_m2": -3.73, "asymmetry": 0.12, "Vzz_axis": "at 45° to its shortest bond (to Sb)", "isotope": "191Ir", "quadrupole_coupling_size_MHz": 73.6, "highest_NQR_line_MHz": 36.9}, "Sb1": {"Vzz_1e21_V_per_m2": -15.2, "asymmetry": 0.45, "isotope": "121Sb", "quadrupole_coupling_size_MHz": 200, "highest_NQR_line_MHz": 57.8}, "Sb2": {"Vzz_1e21_V_per_m2": -18.9, "asymmetry": 0.88, "isotope": "121Sb", "quadrupole_coupling_size_MHz": 248, "highest_NQR_line_MHz": 66.8}}}, "structure": {"cell": {"a": 13.106, "c": 8.03}, "sites": [["Ni", "3a", 0, 0, 0], ["Ir", "9e", 0.5, 0, 0], ["Sb", "18f", 0.0098, 0.1725, 0.8325], ["Sb", "18f", 0.0561, 0.6042, 0.2916]], "relaxed_in": "r²SCAN+rVV10", "starting_structure": "a calculated one, made by putting other elements into a structure from the Materials Project or the Crystallography Open Database and relaxing it with the learned potential PET-OMat"}, "ground_state": {"method": "r²SCAN+rVV10", "program": "our DFT code", "energy_above_hull_meV_per_atom": 27, "magnetic_order": "none"}, "notes_on_the_results": {"notes": ["Among the atoms of Ir, Vzz lies along 3 different directions.", "By Löwdin's projections in our DFT code, Ir's d orbitals hold 8.17 electrons, and dxy + dx²−y² − (dxz + dyz)/2 − dz² is −0.06, with z along the axis of Vzz. These counts move charge from anions to cations, so they compare only between sites with like neighbours, and to about 0.03 electron. A positive imbalance makes Vzz more positive, but uneven p orbitals, which aren't counted, often outweigh it.", "The gradient at Ir is less sure than the known error says.", "The gradient at Ni is less sure than the known error says. In our repeats of gradients over 0.3 × 10²¹ V/m² that passed our other checks, our DFT code's and VASP's sizes differed by over a quarter at 17 of 48 sites of Ni, against 4% of the sites of most other elements.", "At Ni, Sb1 and Sb2, a coarser mesh of k-points may change the gradient by up to a quarter, or by 0.04 × 10²¹ V/m² where it is small.", "Where the asymmetry is near 1, Vzz's sign and axis say little."]}, "run_times": {"this_property": ["Our DFT code, r²SCAN+rVV10 single point with electric field gradients (16 atoms, 8×8×8 k-mesh): 25 s on 16 vCPUs (Intel Xeon).", "Our DFT code, r²SCAN+rVV10 single point with electric field gradients on a coarser k-mesh as a check (16 atoms, 6×6×6 k-mesh): 45 s on 4 vCPUs (Intel Xeon).", "Our DFT code, r²SCAN+rVV10 single point (16 atoms, 6×6×6 k-mesh): 42 s on 16 vCPUs (Intel Xeon).", "Together these used 21 vCPU-minutes."]}}